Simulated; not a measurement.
{"formula": "BaAgAuZn2", "space_group": "Imm2", "property": "orbital make-up of the electronic states", "method": {"name": "r²SCAN, with Löwdin's projections of the states", "program": "our DFT code", "known_error": "In our tests on 61 crystals, our DFT code and VASP agreed within 0.05 eV on a centre and 1 point on a share nine times in ten, but another choice of orbitals often changes a share by 10 to 60% of itself, and typically moves a centre by 0.1 eV, or by 0.3 for an early metal's d and 0.7 for a metal's p."}, "notes": ["Our DFT code projects the states on free atoms' orbitals, made orthogonal by Löwdin's method, and our own script averages over energy, so counts and shares are approximate.", "A shell's centre is the mean energy of the middle 80% of its filled states, over all its element's atoms, and its marks are the means around their 10% and 90% points. Its count includes its share of the bonds, so a formally empty shell has one too.", "In our tests against measurement (in arXiv:1505.05245 and arXiv:2007.11150), r²SCAN put the d states of Zn and Cd 1.6 to 3.2 eV too high.", "Energies are from the Fermi level, and states are counted down to −12 eV, or −17 for Ba 5p and Zn 3d. A shell may have gaps between its marks, so its centre is a mean and needn't be a level. Weight in a distant band can pull a mark far out, and the centre too.", "Densities of states are of both spins, and are converged to about 5%, except beside narrow peaks and in dips. Those at the Fermi level are averaged over about 0.1 eV, so beside a steep edge they take in its tail.", "The empty d shell of Ba is projected on for the shares, and not for the counts.", "The d shell of Ba is wide enough to take in part of the neighbours' states, so its weight at the Fermi level can be too high.", "These states are calculated without spin–orbit coupling, which would split Au 5d and Ba 5p."], "caution": "Some of these results are doubtful; see the notes after them.", "structure": {"cell": {"a": 4.479, "b": 4.623, "c": 11.095}, "sites": [["Ba", "2a", 0, 0, 0], ["Ag", "2b", 0, 0.5, 0.2477], ["Au", "2a", 0, 0, 0.3913], ["Zn", "2a", 0, 0, 0.6283], ["Zn", "2b", 0, 0.5, 0.7499]], "relaxed_in": "r²SCAN", "starting_structure": "a calculated one from the Alexandria database"}, "values": {"filled_shells": {"Ba 5p": {"electrons_per_atom": 6.0, "centre_eV": -13.75, "lower_mark_eV": -13.9, "upper_mark_eV": -13.5}, "Ag 4d": {"electrons_per_atom": 9.9, "centre_eV": -4.94, "lower_mark_eV": -5.8, "upper_mark_eV": -3.8}, "Au 5d": {"electrons_per_atom": 9.8, "centre_eV": -4.62, "lower_mark_eV": -5.7, "upper_mark_eV": -3.7}, "Zn 3d": {"electrons_per_atom": 10.0, "centre_eV": -7.43, "lower_mark_eV": -7.7, "upper_mark_eV": -7.0}}, "states_at_the_fermi_level_per_eV_per_atom": 0.45, "mean_states_per_eV_per_atom_in_ranges_from_the_fermi_level": {"−1.5 to 0 eV": 0.32, "−0.3 to 0 eV": 0.49, "0 to 0.3 eV": 0.42, "0 to 1.5 eV": 0.52}, "shares_at_the_fermi_level_percent": {"Ba 5d": 33, "Au 5d": 2, "Ag 4d": 1, "the rest": 63}, "states_at_the_fermi_level_per_eV_per_atom_of_its_element": {"Ba 5d": 0.75, "Ag 4d": 0.03, "Au 5d": 0.047, "Zn 3d": 0.005}}, "ground_state": {"method": "r²SCAN", "program": "our DFT code", "energy_above_hull_meV_per_atom": 64, "magnetic_order": "none"}, "notes_on_the_results": {"notes": ["Within 1.5 eV of the Fermi level the density of states, per eV and atom and averaged over about 0.1 eV, is highest (0.70) at +0.70 eV. Within 1.5 eV of the Fermi level it is lowest (0.19) at −1.15 eV.", "The rest of the states lies in shells that aren't named, such as most elements' outer s, or in no orbital, as between the atoms. At the Fermi level it is so large that the named shells are a poor description. Most metals' empty p shells aren't projected on, so their neighbours' counts and shares take in part of that weight."]}, "run_times": {"this_property": ["Our DFT code, r²SCAN single point with density of states, 2 runs (5 atoms, 9×9×9 k-mesh, 16×16×16 k-mesh for the density of states): 27 to 36 s each on 16 vCPUs (AMD EPYC).", "Of these, the runs added for the analysis of the shells (methods run: r²SCAN) used 7.2 vCPU-minutes.", "Of these, the runs added for the analysis of the Fermi level (methods run: r²SCAN) used 9.6 vCPU-minutes.", "A calculation may also rest on runs that weren't added for it."]}}